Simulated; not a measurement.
{"formula": "WTeO6", "space_group": "R-3", "property": "orbital make-up of the electronic states", "method": {"name": "r²SCAN, with Löwdin's projections of the states", "program": "our DFT code", "known_error": "In our tests on 61 crystals, our DFT code and VASP agreed within 0.05 eV on a centre and 1 point on a share nine times in ten, but another choice of orbitals often changes a share by 10 to 60% of itself, and typically moves a centre by 0.1 eV, or by 0.3 for an early metal's d and 0.7 for a metal's p."}, "notes": ["Our DFT code projects the states on free atoms' orbitals, made orthogonal by Löwdin's method, and our own script averages over energy, so counts and shares are approximate.", "A shell's centre is the mean energy of the middle 80% of its filled states, over all its element's atoms, and its marks are the means around their 10% and 90% points. Its count includes its share of the bonds, so a formally empty shell has one too.", "What a shell has below the lowest energy that is counted, as in the 2s bands of N, O and F, is left out, so its count can be short.", "Energies are from the valence-band top, and states are counted down to −12 eV, or −17 for Te 5s. A shell may have gaps between its marks, so its centre is a mean and needn't be a level. Weight in a distant band can pull a mark far out, and the centre too.", "The shares of the highest filled and the lowest empty state are means over any states that are degenerate with them. Those within 0.3 eV can differ, since a flatter band nearby can outweigh that state.", "The rest of the states lies in shells that aren't named, such as most elements' outer s, or in no orbital, as between the atoms. Most metals' empty p shells aren't projected on, so their neighbours' counts and shares take in part of that weight.", "These states are calculated without spin–orbit coupling, which would split Te 5p and W 5d.", "The remaining notes are on the crystal's structure and ground state.", "The gap in r²SCAN is typically 20 to 30% too narrow, by our tests."], "structure": {"cell": {"a": 5.069, "c": 13.114}, "sites": [["W", "3a", 0, 0, 0], ["Te", "3b", 0, 0, 0.5], ["O", "18f", 0.0003, 0.3964, 0.2504]], "relaxed_in": "r²SCAN", "starting_structure": "a calculated one from the Alexandria database"}, "values": {"filled_shells": {"W 5d": {"electrons_per_atom": 3.0, "centre_eV": -4.36, "lower_mark_eV": -7.5, "upper_mark_eV": -2.3}, "Te 5s": {"electrons_per_atom": 0.6, "centre_eV": -9.97, "lower_mark_eV": -10.4, "upper_mark_eV": -7.4}, "Te 5p": {"electrons_per_atom": 1.1, "centre_eV": -6.0, "lower_mark_eV": -7.1, "upper_mark_eV": -2.8}, "O 2p": {"electrons_per_atom": 4.9, "centre_eV": -2.42, "lower_mark_eV": -6.3, "upper_mark_eV": -0.5}}, "shares_within_0.3_eV_of_the_valence_band_top_percent": {"O 2p": 98, "W 5d": 1, "the rest": 1}, "shares_within_0.3_eV_of_the_conduction_band_bottom_percent": {"W 5d": 37, "O 2p": 30, "Te 5s": 20, "Te 5p": 1, "the rest": 12}, "shares_of_the_highest_filled_state_percent": {"O 2p": 99, "the rest": 1}, "shares_of_the_lowest_empty_state_percent": {"W 5d": 36, "O 2p": 30, "Te 5s": 21, "the rest": 13}}, "ground_state": {"method": "r²SCAN", "program": "our DFT code", "energy_above_hull_meV_per_atom": 22, "magnetic_order": "none"}, "run_times": {"this_property": ["Our DFT code, r²SCAN single point with density of states (8 atoms, 6×6×6 k-mesh, 13×13×13 k-mesh for the density of states): 11 s on 16 vCPUs (AMD EPYC)."]}}